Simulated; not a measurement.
{"formula": "BaZn(CO3)F2", "space_group": "P6_3/m", "property": "point defect", "of": {"defect": "Cl on O's site"}, "method": {"name": "r²SCAN supercell at one k-point, searched from several starting structures in PBEsol, relaxed in VASP, given its energies by single points in our DFT code, corrected for its size, and set against HSE06's band edges", "program": "VASP 6.6.1 for the supercells' structures, with our DFT code for their energies, our DFT code for the band edges and the permittivity, and pydefect 0.10.1 for the correction", "known_error": "Twenty donors' levels were 0.15 eV from measured ones on average, but the seven deeper than 0.1 eV were 0.4 off and the worst 1.4; formation energies were 0.5 eV off for Schottky and Frenkel pairs, nearly all in halides, and a like calculation of neutral oxygen vacancies was 0.8 eV off. All those tests but the oxygen vacancies' had VASP's energies for the supercells, and not our DFT code's. The cells weren't relaxed again in our DFT code, which would usually change the energies only slightly. A capture's relaxation and emission peak are more sensitive to that."}, "notes": ["Charges from +1 to −3 were calculated, in a supercell of 64 atoms whose images lie 9.7 Å apart. There, at one mean-value k-point, away from Γ, VASP relaxed 18 defect structures with PBEsol, and then, with r²SCAN, the best at each charge that the defect held. A relaxation stops, often at its first step in the second functional, once it is predicted to gain under 4 meV more in the first or 8 meV in the second, and that gain is counted. One that runs out of steps may have up to 50 meV left. The size correction (after Kumagai and Oba) uses a static permittivity of 7.8 to 11.6 by axis.", "A charge more negative than −1 would be unusual for this defect, and isn't counted. Its last electrons may be trapped on the host's atoms beside it. Whether a charge more negative than −1 is stable isn't known, since that turns on an energy that this method can't give.", "The remaining notes are on the crystal's structure and ground state.", "The gap in r²SCAN is typically 20 to 30% too narrow, by our tests."], "caution": "Some of these results are doubtful; see the notes after them.", "values": {"host_band_gap_eV": 7.14, "stable_charges": [1, -1], "further_charges_may_be_stable": true, "transition_levels": [{"charges": "+1/-1", "above_valence_band_eV": 4.66, "below_conduction_band_eV": 2.48}], "formation_energy_with_fermi_level_at_valence_band_top_eV": {"+1": -0.38, "0": 4.48, "-1": 8.94}, "formation_energy_with_fermi_level_in_mid_gap_eV": 3.2, "growth_for_these_energies": {"favours_the_defect": "most", "chemical_potentials_from_elements_at_0_K_eV": {"Cl": -1.24, "O": -2.05}, "in_equilibrium_with": ["elemental C", "solid ZnCO₃ from the Materials Project", "solid CO₂ from the Materials Project", "solid BaClF from the Materials Project", "solid Ba₂Zn₇F₁₈ from the Materials Project"]}, "capture_of_a_carrier": {"charge_before": -1, "captures": "hole", "zero_phonon_line_eV": 4.46, "relaxation_energy_eV": 2.1, "mean_phonon_energy_meV": 62, "huang_rhys_factor": null, "classical_barrier_to_nonradiative_capture_eV": 0.67, "emission_peak_if_radiative_eV": 2.36, "emission_width_at_300_K_eV": 0.93}}, "structure": {"cell": {"a": 4.853, "c": 9.812}, "sites": [["Ba", "2b", 0, 0, 0], ["Zn", "2c", "1/3", "2/3", 0.25], ["C", "2d", "2/3", "1/3", 0.25], ["O", "6h", 0.3777, 0.1036, 0.25], ["F", "4f", "1/3", "2/3", 0.0456]], "relaxed_in": "r²SCAN", "starting_structure": "a measured one from the Crystallography Open Database"}, "ground_state": {"method": "r²SCAN", "program": "our DFT code", "energy_above_hull_meV_per_atom": 0, "magnetic_order": "none"}, "notes_on_the_results": {"notes": ["Aligned by the mean electrostatic potential, HSE06's valence-band top lies 0.99 eV below r²SCAN's, and its conduction-band bottom 0.40 eV above r²SCAN's, whose gap is 5.76 eV with the supercell's settings. Unless it is said below, a deep level stays put while those edges move, so its depth changes by that edge's shift.", "The formation energies and levels are from single points in our DFT code with r²SCAN, at the same k-point, on the structures that VASP relaxed: the perfect cell's and the defect's at charges of +1, 0, −1, −2 and −3. The elements' energies are our DFT code's too, as the chemical potentials are. The structures, the spins, the orbitals that decide which states count and the relaxation that follows a capture are VASP's. So are r²SCAN's own gap and band edges above, and the energy by which the perfect crystal traps a carrier, which therefore compares only roughly with the energies here.", "The level (+1/−1) takes more than one electron at once (negative U), and there the charge 0 lies 0.20 eV higher.", "At a charge of +1, it has 1 C at 1.76 Å and 1 Zn at 2.38 Å, where O had 1 C at 1.28 Å and 1 Zn at 2.02 Å. At a charge of −1, it has 2 Zn at 2.24 to 2.54 Å, 4 O at 2.57 to 2.72 Å, 2 Ba at 2.76 to 3.08 Å and 1 C at 2.89 Å, where O had 1 C at 1.28 Å, 1 Zn at 2.02 Å, 3 O at 2.22 to 2.84 Å and 2 Ba at 2.95 Å, and lies 0.7 Å off the site, and one C atom has moved 1.0 Å away from the defect's site. At a charge of −2, with one unpaired electron and 53% of the atoms' spin on one C, it has 2 Zn at 2.26 to 2.48 Å, 4 O at 2.61 to 2.75 Å, 2 Ba at 2.74 to 3.08 Å and 1 C at 2.82 Å, where O had 1 C at 1.28 Å, 1 Zn at 2.02 Å, 3 O at 2.22 to 2.84 Å and 1 Ba at 2.95 Å, and lies 0.8 Å off the site, and one C atom has moved 1.0 Å away from the defect's site.", "At a charge of −1 the defect can capture a hole from the valence-band top, which frees 4.46 eV. The atoms then move, by 10.4 amu^½ Å in mass-weighted distance, and give 2.10 eV to phonons, so the emission peaks at 2.36 eV. Of that relaxation, 0.55 eV is the correction for the cell's size, mostly for the ions' polarisation beyond it. The motion and its forces are only those within the cell. By the forces that set off that motion, the phonons' mean energy is 62 meV, and so the Huang–Rhys factor is 34. That makes the band 0.85 eV wide at half its height in the cold, and 0.93 eV at 300 K. The two states' parabolas cross 0.67 eV up, which is the classical barrier to capture without light. Any error in HSE06's gap passes into these energies. This capture is at the level (0/−1), 4.46 eV above the valence-band top and 2.68 eV below the conduction-band bottom. That isn't among the levels above, since the state at a charge of 0 misses being stable by 0.20 eV where it comes nearest. In that state, with one unpaired electron and 54% of the atoms' spin on one C, it has 1 C at 1.99 Å and 1 Zn at 2.24 Å, where O had 1 C at 1.28 Å and 1 Zn at 2.02 Å, and lies 0.3 Å off the site. Stiff modes rule the phonons' mean energy, and far softer ones the atoms' motion, so that Huang–Rhys factor can't be trusted. The hole is taken from its band's edge, though by this method it first traps itself in this crystal, by 1.04 eV, which would lower the zero-phonon line by as much. In our tests in GaN, this method's emission peaks were 0.15 to 0.9 eV too low.", "These numbers aren't settled, and are only for information. With the Fermi level at the valence-band top, the formation energy came out at 15.61 eV at a charge of −2 and 22.81 eV at −3. Counted from the valence-band top, the runs put the level (−1/−2) at 6.67 eV.", "Cl₂, F₂ and O₂ are taken as no richer than at 1000 K and 1 bar, and all else is at 0 K. With the Fermi level less than 0.38 eV above the valence-band top its energy is below zero, so it would form until it had pushed the Fermi level back. The supercell's shape and volume were held, and the strain around this Cl reaches its images, so the formation energies may be too high or too low.", "Only the nearest neighbours are listed, so longer bonds may be left out. HSE06 often makes so wide a gap too narrow, by a few tenths of an eV or, in the widest, by over 2 eV, so levels may lie further from one edge or both than is given, and one just inside the true gap may be missed. The edges' error also passes into the formation energies of charged states, and of those with a shallow or localised carrier."]}, "run_times": {"this_property": ["Our DFT code, r²SCAN single point, 7 runs: from 8 s (16 atoms, 75 k-points) to 77 s (64 atoms, 1 k-point, spin-polarised) on 4 vCPUs, summing to 5.2 min.", "Our DFT code, HSE06 single point with band energies (16 atoms, 32 k-points, bands at 1 k-point): 26 s on 16 vCPUs (AMD EPYC).", "Our DFT code, r²SCAN single point with band energies (16 atoms, 108 k-points, bands at 4 k-points): 12 s on 4 vCPUs (AMD EPYC).", "Our DFT code, r²SCAN DFPT Γ-point phonons, permittivity and Born charges with their ground state (16 atoms, 75 k-points, further k-points of its own for the field's response): 21 s on 16 vCPUs (AMD EPYC).", "pydefect, finite-size charge corrections, 20 runs: 2 to 3 s each on 4 vCPUs (AMD EPYC), summing to 48 s.", "Its runs, timed or not, include those on the perfect crystal, and any on an element, but not those behind its hull of competing phases."]}}